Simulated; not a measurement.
{"formula": "LaCuTeS", "space_group": "P2_1/c", "property": "point defect", "of": {"defect": "S on Te's site"}, "method": {"name": "HSE06 supercell at one k-point, with the atoms held where r²SCAN left them after a search in PBEsol, and corrected for its size", "program": "VASP 6.6.1, with our DFT code for the band gap and the permittivities, and pydefect 0.10.1 for the correction", "known_error": "This sort of defect wasn't checked systematically, but donors' levels deeper than 0.1 eV were 0.3 eV from measured ones on average, and anion vacancies' 0.5 eV."}, "notes": ["Charges from +2 to −2 were calculated, in a supercell of 48 atoms whose images lie 10.2 Å apart. There, at one mean-value k-point, away from Γ, VASP relaxed 15 defect structures with PBEsol, and then, with r²SCAN, the best at each charge that the defect held. A relaxation stops, often at its first step in the second functional, once it is predicted to gain under 4 meV more in the first or 8 meV in the second, and that gain is counted. One that runs out of steps may have up to 50 meV left. The size correction (after Kumagai and Oba) uses a static permittivity of 20 to 26 by axis.", "An electron that might trap itself beside it wasn't sought. Only the nearest neighbours are listed, so longer bonds may be left out.", "The remaining notes are on the crystal's structure and ground state.", "r²SCAN puts Cu's and Ag's filled d levels too high, so such a compound's gap is typically 0.6 to 1.1 eV too narrow, and can close.", "With spin–orbit coupling a gap in r²SCAN is usually too narrow, so it needn't be nearer the real one than the gap without."], "caution": "Some of these results are doubtful; see the notes after them.", "structure": {"cell": {"a": 6.514, "b": 7.792, "c": 7.512, "beta": 94.69}, "sites": [["La", "4e", 0.1428, 0.0292, 0.2765], ["Cu", "4e", 0.4289, 0.6541, 0.4564], ["Te", "4e", 0.3805, 0.1088, 0.7228], ["S", "4e", 0.0948, 0.7277, 0.4999]], "relaxed_in": "r²SCAN", "starting_structure": "a measured one from the Crystallography Open Database"}, "values": {"host_band_gap_eV": 1.07, "stable_charges": [0], "transition_levels": []}, "ground_state": {"method": "r²SCAN", "program": "our DFT code", "energy_above_hull_meV_per_atom": 0, "magnetic_order": "none"}, "notes_on_the_results": {"notes": ["VASP then ran HSE06 on one of the defect's structures and on the perfect cell, with the atoms held. Those are the states that were stable in r²SCAN or might become so, and the hybrid hasn't tested any other charge. The valence-band top is the perfect cell's highest level, moved by r²SCAN's step from its k-point to the true top, and the gap of 1.1 eV is HSE06's by our DFT code. These values leave out spin–orbit coupling, which narrows the ground state's gap by 0.14 eV.", "The defect is neutral at every Fermi level, with no level found in the gap. No positive state was found to be stable in the gap. No negative state was found to be stable in the gap.", "Counting from the valence-band top, the study from r²SCAN's energies, in the same gap, has no level in the gap.", "At a charge of 0, it has 3 Cu at 2.34 to 2.49 Å and 3 La at 3.04 to 3.76 Å, where Te had 3 Cu at 2.64 to 2.70 Å and 4 La at 3.26 to 3.63 Å (of which 1 La is now 3.86 Å away).", "Much of the conduction-band bottom lies on La, whose 4f levels r²SCAN misplaces, so the defect's levels are less sure than usual."]}, "run_times": {"this_property": ["Our DFT code, r²SCAN single point (16 atoms, 24 k-points): 17 s on 4 vCPUs (AMD EPYC).", "Our DFT code, HSE06 single point, 2 runs (16 atoms, 48 k-points): 2.9 min each on 32 vCPUs (AMD EPYC).", "Our DFT code, r²SCAN single point with band energies (16 atoms, 54 k-points, bands at 4 k-points): 23 s on 4 vCPUs (AMD EPYC).", "Our DFT code, r²SCAN DFPT Γ-point phonons, permittivity and Born charges with their ground state (16 atoms, 112 k-points, further k-points of its own for the field's response): 10 min on 16 vCPUs (AMD EPYC).", "pydefect, finite-size charge corrections, 12 runs: 2 to 3 s each on 4 vCPUs (AMD EPYC), summing to 34 s.", "Its runs, timed or not, include those on the perfect crystal, and the semilocal search for the defect's structures."]}}